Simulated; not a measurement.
{"formula": "SnI4", "space_group": "P-43m", "property": "refractive index and optical absorption", "method": {"name": "r²SCAN+rVV10 by independent particles, moved to HSE06's gap, without excitons, local fields, phonons or spin–orbit coupling", "program": "dft", "known_error": "In our tests on three crystals of molecules or rare-gas atoms the refractive index was 6 to 9% too high, partly because their relaxed cells are denser than the measured ones."}, "notes": ["The onsets rest on HSE06's gap, which is too narrow in such crystals, and leave out excitons, which lower a real edge and so take back much of that error, or reverse it. In our two tests, that gap lay 0.3 and 0.4 eV above the measured edge of absorption.", "The remaining notes are on the crystal's structure and ground state.", "A real form can lie above another if it is made at high pressure or temperature. DFT can also misrank two forms, as r²SCAN puts rutile above anatase, and hcp Co above bcc.", "With spin–orbit coupling a gap in r²SCAN+rVV10 is usually too narrow, so it needn't be nearer the real one than the gap without."], "caution": "Some of these results are doubtful; see the notes after them.", "structure": {"cell": {"a": 6.084}, "sites": [["Sn", "1a", 0, 0, 0], ["I", "4e", 0.2549, 0.2549, 0.2549]], "relaxed_in": "r²SCAN+rVV10", "starting_structure": "a calculated one from the Materials Project"}, "values": {"refractive_index_at_long_wavelengths": 2.16, "electronic_permittivity": 4.67, "refractive_index_at_589_nm": 2.33, "abbe_number": null, "onset_of_direct_absorption_at_1_per_μm_eV": 1.72, "onset_above_band_gap_eV": 0.05, "onset_of_direct_absorption_at_10_per_μm_eV": 3.05, "direct_absorption_at_589_nm_per_μm": 2.8, "efficiency_of_an_ideal_solar_cell_0.5_μm_thick_by_direct_absorption_percent": 26.4}, "measured": ["Measured on SnI4 (cubic, Pa-3): refractive index 2.106 (at 589 nm).", "Measured on SnI4 (Pa-3): refractive index 2.063 (single crystal, at 671 nm)."], "ground_state": {"method": "r²SCAN+rVV10", "program": "dft", "energy_above_hull_meV_per_atom": 31, "magnetic_order": "none"}, "notes_on_the_results": {"notes": ["Every transition is moved up by 0.57 eV, which makes the least direct gap 1.69 eV, as in HSE06. That is also its band gap, to within 0.02 eV.", "The transition across r²SCAN+rVV10's least direct gap, at Γ, is allowed: its Kane energy 2|p|²/m is 1.45 eV, as a mean over polarisations. That is summed over the 3 transitions within about 0.03 eV of the lowest.", "Up to 9 eV, the mean ε₂, smoothed by 0.1 eV, has 5 peaks, of which the lowest in energy and the most prominent are 2.4 at 3.4 eV, 9.6 at 5.5 eV, 4.5 at 7.0 eV and 8.7 at 8.5 eV.", "Light of 589 nm lies above the direct gap, so the index there is the real part of a complex one, which we haven't tested and which can change fast with the wavelength. The index rises by 0.0679 from 656 to 486 nm, for an Abbe number of 19.6, which doesn't count, since the crystal absorbs at or near those wavelengths.", "Sunlight (AM1.5G) offers 23.2 mA/cm² above the band gap of 1.68 eV, of which a film 500 nm thick on a mirror, with no reflection at its front, absorbs 20.8. With only the radiative loss of a perfect absorber with that gap, a film's efficiency would be 26.4%.", "Spin–orbit coupling, which is left out, narrows the least direct gap by 0.32 eV, and may move the onsets by as much. The absorption at 589 nm could then be much stronger. A solar cell's efficiency could be far from this one.", "The remaining notes are on the crystal's structure and ground state.", "The crystal lies 31 meV per atom above another structure of this formula, a measured one (COD 2310817) in space group Pa-3.", "In our tests on crystals of molecules, so narrow a gap in r²SCAN+rVV10 was typically 25 to 40% narrower than HSE06's, which may itself be too narrow."]}, "run_times": {"this_property": ["HSE06 single point with band energies (5 atoms, 5×5×5 k-mesh, bands at 3 k-points): 29 s on 16 vCPUs (Intel Xeon).", "r²SCAN+rVV10 single point with independent-particle optics (5 atoms, 5×5×5 k-mesh, 79 bands, k·p interpolation between the k-points): 13 s on 4 vCPUs (AMD EPYC).", "r²SCAN+rVV10 single point with independent-particle optics (5 atoms, 5×5×5 k-mesh, 1 k-point for the optics, 10 empty bands): 7 s on 4 vCPUs (AMD EPYC).", "Together these used 9.1 vCPU-minutes."]}}